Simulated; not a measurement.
{"formula": "Li4MgReO6", "space_group": "C2", "property": "magnetic ground state among collinear orders", "method": {"name": "r²SCAN", "program": "dft", "known_error": "On insulators without a U in our tests, it told rightly whether a magnet has a net moment or is an antiferromagnet in 124 of 135, missed measured ordered moments by 0.4 μB on average, and gave an order to 9 of 22 that really have none. Its competing phases and elements may have used any of our builds. Put on one zero, their energies agreed within 0.13 meV per atom in nine of ten, but about one magnetic run in fifty ended in another state."}, "notes": ["The moments are spins alone, and a site's is that within a sphere whose radius is about 0.4 of its atom's shortest bond. That holds only a third to three quarters of a 4d or 5d ion's spin.", "A label such as O1 counts that element's sites, in the structure's order.", "The values with spin–orbit coupling rest on a further run, with no atom moved and the spins started along c. All the others leave it out.", "The magnetic orders were compared without spin–orbit coupling, which is strong on Re, and can change which is lowest."], "caution": "Some of these results are doubtful; see the notes after them.", "structure": {"cell": {"a": 5.071, "b": 8.881, "c": 5.042, "beta": 109.24}, "sites": [["Li", "2a", 0, 0, 0], ["Li", "2a", 0, 0.3121, 0], ["Li", "2a", 0, 0.6736, 0], ["Li", "2b", 0, 0.1683, 0.5], ["Mg", "2b", 0, 0.8257, 0.5], ["Re", "2b", 0, 0.4963, 0.5], ["O", "4c", 0.2285, 0.6542, 0.7371], ["O", "4c", 0.2301, 0.4918, 0.2775], ["O", "4c", 0.2403, 0.341, 0.7354]], "relaxed_in": "r²SCAN", "starting_structure": "a calculated one from the Open Quantum Materials Database"}, "values": {"magnetic_order": "antiferromagnetic", "kind_of_order_is_decided_in_this_method": true, "net_moment_μB_per_formula_unit": 0.0, "site_moments_μB": {"Re": [0.42, -0.42], "O1": [0.05, -0.05], "O3": [0.06, -0.06]}, "with_spin_orbit": {"sizes_of_spin_moments_μB": {"Re": 0.4}}, "without_it_on_the_same_k_points": {"sizes_of_spin_moments_μB": {"Re": 0.42}}, "list_of_orders": [{"order": "the ground state's order (spins opposed in all of the Re–Re pairs at 5.04 Å, none at 5.07 Å and none at 5.11 Å)", "energy_meV_per_magnetic_atom": -3.7}, {"order": "parallel spins", "energy_meV_per_magnetic_atom": 0}, {"order": "spins opposed in none of the Re–Re pairs at 5.04 Å, all at 5.07 Å and half at 5.11 Å", "energy_meV_per_magnetic_atom": 1.6}, {"order": "spins opposed in all of the Re–Re pairs at 5.04 Å, all at 5.07 Å and half at 5.11 Å", "energy_meV_per_magnetic_atom": 6.5}]}, "ground_state": {"method": "r²SCAN", "program": "dft", "energy_above_hull_meV_per_atom": 24}, "notes_on_the_results": {"notes": ["By their coarse meshes of k-points, the list's energies can be several meV off.", "Spins are opposed in all of the Re–Re pairs at 5.04 Å and in none at 5.07 Å. The spins form alternating (001) layers, 4.8 Å apart.", "This is the lowest state found from seven collinear starts. The list's distances and energies, per Re, are from rougher runs with fewer k-points, on the structure relaxed from parallel spins. With the full k-points, and relaxed only where that promised a gain, this state lies 3.7 meV per Re below parallel spins. Relaxing this order promised next to no gain, so its structure is the one to which the parallel start relaxed. The list leaves out further states, from +7.2 up.", "Without a U, the gap in r²SCAN of a compound with moments on an open d shell can be several times too narrow."]}}